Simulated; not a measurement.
{"formula": "K2Mg5Pb3", "space_group": "I4/mmm", "property": "orbital make-up of the electronic states", "method": {"name": "r²SCAN, with Löwdin's projections of the states", "program": "our DFT code", "known_error": "In our tests on 61 crystals, our DFT code and VASP agreed within 0.05 eV on a centre and 1 point on a share nine times in ten, but another choice of orbitals often changes a share by 10 to 60% of itself, and typically moves a centre by 0.1 eV, or by 0.3 for an early metal's d and 0.7 for a metal's p."}, "notes": ["Our DFT code projects the states on free atoms' orbitals, made orthogonal by Löwdin's method, and our own script averages over energy, so counts and shares are approximate.", "A shell's centre is the mean energy of the middle 80% of its filled states, over all its element's atoms, and its marks are the means around their 10% and 90% points. Its count includes its share of the bonds, so a formally empty shell has one too.", "Energies are from the Fermi level, and states are counted down to −17 eV. A shell may have gaps between its marks, so its centre is a mean and needn't be a level. Weight in a distant band can pull a mark far out, and the centre too.", "Densities of states are of both spins, and are converged to about 5%, except beside narrow peaks and in dips. Those at the Fermi level are averaged over about 0.1 eV, so beside a steep edge they take in its tail.", "The empty d shell of K isn't projected on, though those of Ca, Sr and Ba are. So the other atoms' figures take in part of that weight, and can read up to about a fifth higher than they would beside one of those three.", "The rest of the states lies in shells that aren't named, such as most elements' outer s, or in no orbital, as between the atoms. Most metals' empty p shells aren't projected on, so their neighbours' counts and shares take in part of that weight.", "These states are calculated without spin–orbit coupling, which would split Pb 6p."], "structure": {"cell": {"a": 4.996, "c": 23.908}, "sites": [["K", "4e", 0, 0, 0.3021], ["Mg", "2a", 0, 0, 0], ["Mg", "8g", 0, 0.5, 0.0797], ["Pb", "2b", 0, 0, 0.5], ["Pb", "4e", 0, 0, 0.1439]], "relaxed_in": "r²SCAN", "starting_structure": "a calculated one, made by putting other elements into a structure from the Materials Project or the Crystallography Open Database and relaxing it with the learned potential PET-OMat"}, "values": {"filled_shells": {"K 3p": {"electrons_per_atom": 6.0, "centre_eV": -15.49, "lower_mark_eV": -15.5, "upper_mark_eV": -15.4}, "Pb 6s": {"electrons_per_atom": 1.8, "centre_eV": -8.77, "lower_mark_eV": -9.5, "upper_mark_eV": -5.5}, "Pb 6p": {"electrons_per_atom": 4.2, "centre_eV": -1.99, "lower_mark_eV": -4.2, "upper_mark_eV": -0.5}}, "states_at_the_fermi_level_per_eV_per_atom": 0.34, "mean_states_per_eV_per_atom_in_ranges_from_the_fermi_level": {"−1.5 to 0 eV": 0.41, "−0.3 to 0 eV": 0.29, "0 to 0.3 eV": 0.21, "0 to 1.5 eV": 0.28}, "shares_at_the_fermi_level_percent": {"Pb 6p": 72, "Pb 6s": 1, "the rest": 27}, "states_at_the_fermi_level_per_eV_per_atom_of_its_element": {"Pb 6s": 0.011, "Pb 6p": 0.82}}, "ground_state": {"method": "r²SCAN", "program": "our DFT code", "energy_above_hull_meV_per_atom": 0, "magnetic_order": "none"}, "notes_on_the_results": {"notes": ["Within 1.5 eV of the Fermi level the density of states, per eV and atom and averaged over about 0.1 eV, is highest (0.60) at −1.00 eV. It stays above half of that from −2.68 to −0.53 eV, which reaches beyond those 1.5 eV. Within 1.5 eV of the Fermi level it is lowest (0.14) at +0.95 eV.", "The remaining notes are on the crystal's structure and ground state.", "Spin–orbit coupling takes the ground state's density of states at the Fermi level from 0.34 to 0.17 per eV per atom."]}, "run_times": {"this_property": ["Our DFT code, r²SCAN single point with density of states (10 atoms, 7×7×7 k-mesh, 14×14×14 k-mesh for the density of states): 38 s on 16 vCPUs (Intel Xeon)."]}}